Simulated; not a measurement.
{"formula": "Co3NiGa4", "space_group": "P4/mmm", "property": "magnetocrystalline anisotropy and orbital moments", "method": {"name": "r²SCAN with spin–orbit coupling, in the projected form, by second variation, summed by tetrahedra", "program": "dft", "known_error": "On 20 ferromagnetic metals in our tests, given their measured structures and orders, it had the measured easy direction for 16 and the anisotropy constant within a factor of two for 10, but another order can reverse its sign. r²SCAN has no unique form for spins that can tilt. On 60 random magnets with small cells, in the DFT code but with smearing, older PAW data and coarser k-meshes, the spin–orbit part in its multicollinear form, which we trust less, differed from the projected form's by a median of 21%, and had the other sign for 6. In the projected form, second variation came within 10% of self-consistent runs for 56 of the 58 of those that had both."}, "notes": ["The anisotropy is for 0 K, and includes the dipolar energy. We haven't tested the orbital moments against measurements.", "The remaining notes are on the crystal's structure and ground state.", "r²SCAN puts the magnetic metals Cr, Fe and Co too low in energy beside many of their compounds, so one that has been made can seem unstable, most of all where that element is among its competing phases.", "r²SCAN can give a metal moments that are too large, or that the real one lacks, and can choose the wrong order."], "caution": "Some of these results are doubtful; see the notes after them.", "structure": {"cell": {"a": 2.868, "c": 11.445}, "sites": [["Co", "1a", 0, 0, 0], ["Co", "2g", 0, 0, 0.2513], ["Ni", "1b", 0, 0, 0.5], ["Ga", "2h", 0.5, 0.5, 0.1245], ["Ga", "2h", 0.5, 0.5, 0.3735]], "relaxed_in": "r²SCAN", "starting_structure": "a calculated one from the Alexandria database"}, "values": {"anisotropy_constant_MJ_per_m3": 0.074, "anisotropy_energy_meV_per_magnetic_atom": 0.014, "easy_axis": "a", "hard_axis": "c", "direction_is_clear_of_the_k_point_error": true, "orbital_moments_μB": {"spins along a": {"Co1": 0.034, "Co2": 0.04, "Ni": 0.007}, "spins along b": {"Co1": 0.028, "Co2": 0.037, "Ni": 0.006}}}, "ground_state": {"method": "r²SCAN", "program": "dft", "energy_above_hull_meV_per_atom": 19, "magnetic_order": "antiferromagnetic"}, "notes_on_the_results": {"notes": ["In the calculated order, spins are opposed in half of the Co1–Co1 pairs at 2.87 Å and in half of the Co2–Co2 pairs at 2.87 Å. An element's sites are numbered as they come in the structure. The real crystal's pattern can be another.", "Spin–orbit coupling is added to the collinear state by second variation. In r²SCAN the spin moments within atomic spheres are Co1 ±0.79, Co2 ±0.91, Ni ±0.10 μB.", "The easiest direction is a. Spins along b cost 0.0145 meV per magnetic atom more, and along c, the hardest, 0.0158. The barrier between the first two is K = 0.074 MJ/m³, to within about 0.011 from the k-points and how they are summed. The order has less symmetry than the crystal, and this is for the domain whose spins are reversed by the shortest step along b and kept by that along a.", "In meV per magnetic atom, the energy along b less that along a is made of +0.0077 from spin–orbit coupling in second variation with smearing, −0.0017 from removing the smearing and +0.0085 from the dipolar fields between the atoms (without a sample's shape). Half the change in each element's spin–orbit energy is Co +0.0200, Ni −0.0011, Ga −0.0108. That splits what two elements cause together equally between them, and would add up to the first part if second order were exact.", "Orbital moments are means over a site's atoms, projected on orthogonalised (Löwdin) atomic orbitals, in second variation, and positive where parallel to the atom's spin.", "The elements' parts nearly cancel, so second variation may be far off a self-consistent result.", "The dipolar part is summed over the spin density of the run without spin–orbit coupling. It leaves out each atom's field on itself, taking an atom to be all the points that lie nearest to it. With touching spheres as the atoms, it would be +0.0078 meV per magnetic atom, in place of +0.0085.", "In its projected form, r²SCAN sees the spin density only along the direction that is being tested, so a tilt of the spins away from that direction has no exchange field.", "The finest k-mesh has 1,600 points. The directions' energies are summed on it by tetrahedra, which have no smearing but converge more slowly with the k-mesh. The density, the spin and orbital moments and the elements' shares have a Gaussian smearing of 0.1 eV. The PAW data and the cutoff, of 561 eV, are the defaults of the DFT code.", "The remaining notes are on the crystal's structure and ground state.", "In its magnetic order, a distortion strains the crystal by up to 1.8%, which is averaged out in the structure that is given."]}, "run_times": {"this_property": ["r²SCAN single point (16 atoms, 200 k-points, spin-polarised): 17 s on 8 vCPUs (Intel Xeon).", "NumPy and SciPy, dipolar sum over the spin density: 5 s on 8 vCPUs (Intel Xeon).", "r²SCAN single point with force-theorem magnetic anisotropy, continued from the converged state (16 atoms, 200 k-points, 1,600-point k-mesh for the non-self-consistent bands, spin-polarised): 5.9 min on 8 vCPUs (Intel Xeon).", "Together these used 50 vCPU-minutes."]}}